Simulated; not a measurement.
{"formula": "C20H12ClNO4S", "space_group": "P-1", "property": "electric field gradients and quadrupole couplings", "method": {"name": "r²SCAN+rVV10", "program": "dft", "known_error": "In our tests on 74 crystals, 83 quadrupole couplings of various elements lay typically 10% from the measured ones, and within 25% four times in five, though small ones can be far off."}, "notes": ["The gradients are for atoms at rest. Vzz is the tensor's principal value of largest size. A coupling is the size of eQVzz/h, for the isotope's tabulated quadrupole moment Q (Stone, IAEA, INDC(NDS)-0833, 2021). A site's number counts its element's sites in the structure's order.", "Our tests had no ²H, and no ¹⁴N in a molecule. Where water or a CH₃, NH₃ or NH₄ group turns, a measured coupling is an average, and can be far smaller.", "The remaining notes are on the crystal's structure and ground state.", "In a crystal of molecules, the gap in r²SCAN+rVV10 was typically 35 to 45% narrower than by G₀W₀ in our tests."], "caution": "Some of these results are doubtful; see the notes after them.", "values": {"sites": {"C1": {"Vzz_1e21_V_per_m2": -3.95, "asymmetry": 0.52}, "C2": {"Vzz_1e21_V_per_m2": 3.06, "asymmetry": 0.06}, "C3": {"Vzz_1e21_V_per_m2": -4.02, "asymmetry": 0.17}, "C4": {"Vzz_1e21_V_per_m2": 3.53, "asymmetry": 0.05}, "C5": {"Vzz_1e21_V_per_m2": 1.93, "asymmetry": 0.3}, "C6": {"Vzz_1e21_V_per_m2": 2.74, "asymmetry": 0.32}, "C7": {"Vzz_1e21_V_per_m2": 3.25, "asymmetry": 0.24}, "C8": {"Vzz_1e21_V_per_m2": 1.45, "asymmetry": 0.41}, "C9": {"Vzz_1e21_V_per_m2": 4.07, "asymmetry": 0.21}, "C10": {"Vzz_1e21_V_per_m2": 2.92, "asymmetry": 0.3}, "C11": {"Vzz_1e21_V_per_m2": -3.63, "asymmetry": 0.76}, "C12": {"Vzz_1e21_V_per_m2": 2.67, "asymmetry": 0.25}, "C13": {"Vzz_1e21_V_per_m2": -1.85, "asymmetry": 0.5}, "C14": {"Vzz_1e21_V_per_m2": 2.45, "asymmetry": 0.26}, "C15": {"Vzz_1e21_V_per_m2": 3.09, "asymmetry": 0.69}, "C16": {"Vzz_1e21_V_per_m2": 3.02, "asymmetry": 0.05}, "C17": {"Vzz_1e21_V_per_m2": 3.82, "asymmetry": 0.39}, "C18": {"Vzz_1e21_V_per_m2": 2.9, "asymmetry": 0.07}, "C19": {"Vzz_1e21_V_per_m2": 2.69, "asymmetry": 0.62}, "C20": {"Vzz_1e21_V_per_m2": 2.48, "asymmetry": 0.51}, "H1": {"Vzz_1e21_V_per_m2": 2.88, "asymmetry": 0.06, "isotope": "2H", "quadrupole_coupling_size_MHz": 0.199, "highest_NQR_line_MHz": 0.152}, "H2": {"Vzz_1e21_V_per_m2": 2.72, "asymmetry": 0.1, "isotope": "2H", "quadrupole_coupling_size_MHz": 0.188, "highest_NQR_line_MHz": 0.146}, "H3": {"Vzz_1e21_V_per_m2": 2.83, "asymmetry": 0.05, "isotope": "2H", "quadrupole_coupling_size_MHz": 0.196, "highest_NQR_line_MHz": 0.149}, "H4": {"Vzz_1e21_V_per_m2": 2.78, "asymmetry": 0.06, "isotope": "2H", "quadrupole_coupling_size_MHz": 0.192, "highest_NQR_line_MHz": 0.147}, "H5": {"Vzz_1e21_V_per_m2": 2.83, "asymmetry": 0.03, "isotope": "2H", "quadrupole_coupling_size_MHz": 0.196, "highest_NQR_line_MHz": 0.148}, "H6": {"Vzz_1e21_V_per_m2": 2.71, "asymmetry": 0.08, "isotope": "2H", "quadrupole_coupling_size_MHz": 0.187, "highest_NQR_line_MHz": 0.144}, "H7": {"Vzz_1e21_V_per_m2": 2.87, "asymmetry": 0.05, "isotope": "2H", "quadrupole_coupling_size_MHz": 0.198, "highest_NQR_line_MHz": 0.152}, "H8": {"Vzz_1e21_V_per_m2": 2.91, "asymmetry": 0.07, "isotope": "2H", "quadrupole_coupling_size_MHz": 0.201, "highest_NQR_line_MHz": 0.154}, "H9": {"Vzz_1e21_V_per_m2": 2.69, "asymmetry": 0.06, "isotope": "2H", "quadrupole_coupling_size_MHz": 0.186, "highest_NQR_line_MHz": 0.142}, "H10": {"Vzz_1e21_V_per_m2": 2.86, "asymmetry": 0.05, "isotope": "2H", "quadrupole_coupling_size_MHz": 0.198, "highest_NQR_line_MHz": 0.151}, "H11": {"Vzz_1e21_V_per_m2": 2.6, "asymmetry": 0.08, "isotope": "2H", "quadrupole_coupling_size_MHz": 0.18, "highest_NQR_line_MHz": 0.138}, "H12": {"Vzz_1e21_V_per_m2": 2.84, "asymmetry": 0.07, "isotope": "2H", "quadrupole_coupling_size_MHz": 0.196, "highest_NQR_line_MHz": 0.151}, "O1": {"Vzz_1e21_V_per_m2": 14.6, "asymmetry": 0.03, "isotope": "17O", "quadrupole_coupling_size_MHz": 9.01, "highest_NQR_line_MHz": 2.7}, "O2": {"Vzz_1e21_V_per_m2": -16.0, "asymmetry": 0.02, "isotope": "17O", "quadrupole_coupling_size_MHz": 9.88, "highest_NQR_line_MHz": 2.96}, "O3": {"Vzz_1e21_V_per_m2": -14.6, "asymmetry": 0.15, "isotope": "17O", "quadrupole_coupling_size_MHz": 9.03, "highest_NQR_line_MHz": 2.69}, "O4": {"Vzz_1e21_V_per_m2": -13.7, "asymmetry": 0.26, "isotope": "17O", "quadrupole_coupling_size_MHz": 8.49, "highest_NQR_line_MHz": 2.51}, "N": {"Vzz_1e21_V_per_m2": -6.53, "asymmetry": 0.18, "isotope": "14N", "quadrupole_coupling_size_MHz": 3.23, "highest_NQR_line_MHz": 2.57}, "S": {"Vzz_1e21_V_per_m2": -19.5, "asymmetry": 0.95, "isotope": "33S", "quadrupole_coupling_size_MHz": 32.8, "highest_NQR_line_MHz": 18.7}, "Cl": {"Vzz_1e21_V_per_m2": 34.2, "asymmetry": 0.08, "Vzz_axis": "towards a neighbouring C", "isotope": "35Cl", "quadrupole_coupling_size_MHz": 67.5, "highest_NQR_line_MHz": 33.8}}}, "structure": {"cell": {"a": 8.534, "b": 10.161, "c": 10.316, "alpha": 112.88, "beta": 99.39, "gamma": 93.08}, "sites": [["C", "2i", 0.0096, 0.2602, 0.461], ["C", "2i", 0.0198, 0.8431, 0.8328], ["C", "2i", 0.0497, 0.7543, 0.3325], ["C", "2i", 0.0774, 0.2864, 0.2569], ["C", "2i", 0.0878, 0.8695, 0.6255], ["C", "2i", 0.0931, 0.3393, 0.4046], ["C", "2i", 0.101, 0.9206, 0.7748], ["C", "2i", 0.1501, 0.8811, 0.4048], ["C", "2i", 0.1738, 0.9484, 0.5609], ["C", "2i", 0.2216, 0.9395, 0.3183], ["C", "2i", 0.2787, 0.4864, 0.016], ["C", "2i", 0.3156, 0.3581, 0.9197], ["C", "2i", 0.3319, 0.0536, 0.35], ["C", "2i", 0.3353, 0.5346, 0.1629], ["C", "2i", 0.3791, 0.0778, 0.2279], ["C", "2i", 0.4099, 0.2758, 0.9729], ["C", "2i", 0.4275, 0.7659, 0.823], ["C", "2i", 0.4306, 0.4518, 0.2137], ["C", "2i", 0.4478, 0.7407, 0.5767], ["C", "2i", 0.4681, 0.3217, 0.1196], ["H", "2i", 0.0331, 0.8821, 0.9483], ["H", "2i", 0.0243, 0.6987, 0.2164], ["H", "2i", 0.1415, 0.3466, 0.2109], ["H", "2i", 0.1679, 0.4393, 0.4754], ["H", "2i", 0.1777, 1.0205, 0.8427], ["H", "2i", 0.1811, 0.8795, 0.2029], ["H", "2i", 0.2743, 0.3227, 0.8051], ["H", "2i", 0.3069, 0.6357, 0.2366], ["H", "2i", 0.3121, 0.7031, 0.7624], ["H", "2i", 0.439, 0.1754, 0.8979], ["H", "2i", 0.4073, 0.8627, 0.91], ["H", "2i", 0.4746, 0.4888, 0.3284], ["O", "2i", 0.0275, 0.316, 0.6075], ["O", "2i", 0.2586, 0.0647, 0.6343], ["O", "2i", 0.3211, 0.0095, 0.101], ["O", "2i", 0.3417, 0.6398, 0.5155], ["N", "2i", 0.502, 0.1902, 0.2764], ["S", "2i", 0.4421, 0.1817, 0.5132], ["Cl", "2i", 0.1603, 0.5907, 0.951]], "relaxed_in": "r²SCAN+rVV10", "starting_structure": "a measured one from the Crystallography Open Database"}, "ground_state": {"method": "r²SCAN+rVV10", "program": "dft", "energy_above_hull_meV_per_atom": 271, "magnetic_order": "none"}, "notes_on_the_results": {"notes": ["By Löwdin's projections, Cl's p orbital along the axis of Vzz holds 1.28 electrons, and the two across it 1.94 each on average. These counts move charge from anions to cations, so they compare only between sites with like neighbours, and to about 0.03 electron. In our tests such counts followed large changes of a gradient, but not always those of about 10%.", "Where the asymmetry is near 1, Vzz's sign and axis say little.", "The remaining notes are on the crystal's structure and ground state.", "Its volume ends 5% smaller than in the measured structure from which it began. The calculation leaves out thermal and zero-point expansion."]}, "run_times": {"this_property": ["r²SCAN+rVV10 single point with electric field gradients (78 atoms, 60 k-points): 43 s on 16 vCPUs (Intel Xeon).", "r²SCAN+rVV10 single point (78 atoms, 60 k-points): 34 s on 16 vCPUs (AMD EPYC).", "Together these used 21 vCPU-minutes."]}}